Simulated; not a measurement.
{"formula": "Cs3Rb2InCl6", "space_group": "C2/m", "property": "refractive index and optical absorption", "method": {"name": "r²SCAN+rVV10 by independent particles, moved to HSE06's gap, without excitons, local fields, phonons or spin–orbit coupling", "program": "dft", "known_error": "In our tests on 54 crystals with direct gaps over 1.2 eV, it missed the refractive index measured below the gap by 3% on average, while Abbe numbers were about a quarter too high, and absorption near the edge was often only half the measured."}, "notes": ["The onsets rest on HSE06's gap, which is too narrow in such halides, and leave out excitons, which lower a real edge and so take back part of that error. In our tests on five, that gap lay from 1.5 eV under the measured edge of absorption to 0.3 above it.", "Coordinates of k are in the reciprocal axes of the conventional cell.", "The remaining notes are on the crystal's structure and ground state.", "The gap of a halide in r²SCAN+rVV10 is typically 25 to 35% too narrow, by our tests."], "structure": {"cell": {"a": 20.636, "b": 4.73, "c": 9.473, "beta": 103.49}, "sites": [["Cs", "2a", 0, 0, 0], ["Cs", "4i", 0.3338, 0, 0.6636], ["Rb", "4i", 0.334, 0, 0.1666], ["In", "2c", 0, 0, 0.5], ["Cl", "4i", 0.1608, 0, 0.5934], ["Cl", "4i", 0.1704, 0, 0.076], ["Cl", "4i", 0.4964, 0, 0.2642]], "relaxed_in": "r²SCAN+rVV10", "starting_structure": "a calculated one from the Alexandria database"}, "values": {"refractive_index_at_long_wavelengths": 1.67, "electronic_permittivity": 2.78, "refractive_index_at_589_nm": 1.7, "birefringence_at_long_wavelengths": 0.003, "birefringence_at_589_nm": 0.002, "abbe_number": 27, "onset_of_direct_absorption_at_1_per_μm_eV": 4.4, "onset_above_band_gap_eV": 0.19, "onset_of_direct_absorption_at_10_per_μm_eV": 4.83, "direct_absorption_at_589_nm_per_μm": 0, "efficiency_of_an_ideal_solar_cell_0.5_μm_thick_by_direct_absorption_percent": 0.0}, "ground_state": {"method": "r²SCAN+rVV10", "program": "dft", "energy_above_hull_meV_per_atom": 61, "magnetic_order": "none"}, "notes_on_the_results": {"notes": ["Every transition is moved up by 0.64 eV, which makes the least direct gap 4.40 eV, as in HSE06. The band gap in HSE06 is 4.21 eV, and without phonons nothing is absorbed between the two.", "The transition across r²SCAN+rVV10's least direct gap, at the zone-boundary point k = (1, 0, −0.5), is allowed: its Kane energy 2|p|²/m is 1.36 eV, as a mean over polarisations.", "Some polarisation reaches 1 per μm at 4.40 eV, and at 4.80 eV all of them do, a spread of 0.40 eV. The first polarisation lies at 9° from c and the last at 33° from a, 79° apart.", "Up to 11 eV, the mean ε₂, smoothed by 0.1 eV, has peaks of 2.0 at 5.1 eV, 3.1 at 6.8 eV, 2.2 at 8.7 eV and 3.4 at 10.5 eV."]}, "run_times": {"this_property": ["HSE06 single point with band energies (12 atoms, 15 k-points, bands at 7 k-points): 21 s on 16 vCPUs (Intel Xeon).", "r²SCAN+rVV10 single point with independent-particle optics (12 atoms, 36 k-points, 126 bands, k·p interpolation between the k-points): 76 s on 4 vCPUs (Intel Xeon).", "r²SCAN+rVV10 single point with independent-particle optics (12 atoms, 36 k-points, 1 k-point for the optics, 36 empty bands): 51 s on 4 vCPUs (Intel Xeon).", "Together these used 14 vCPU-minutes."]}}